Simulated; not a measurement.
{"formula": "CsRb2PuCl5", "space_group": "Immm", "property": "magnetic ground state among collinear orders", "method": {"name": "r²SCAN+U (U = 1 eV on Pu)", "program": "dft", "known_error": "Our tests don't give its error for the magnetic order of a compound of Np or Pu, and it can choose the wrong order, or give one to a crystal that really has none."}, "notes": ["The moments are spins alone, and a site's is that within a sphere whose radius is about 0.4 of its atom's shortest bond.", "The values with spin–orbit coupling rest on a further run, with no atom moved and the spins started along c. All the others leave it out. A small change in an actinide's spin doesn't show that the coupling matters little.", "In our tests, r²SCAN+U put plutonium's dihalides, Pu₂Cl₅ and Pu₂Br₅ 40 to 110 meV per atom below mixtures of the metal and the trihalide. That is doubtful, since a study of the phase diagram of Pu and PuCl₃ found no lower chloride (Los Alamos report LADC-5728).", "The moments on plutonium are the spins alone, without the orbital moment, which opposes the spin and is usually as large or larger. The real moments on plutonium, and their order, may be quite different, and in many such metals they vanish. With five 5f electrons plutonium's real moment is about 1 μB at most, and with six it is zero, so a larger spin here doesn't mean a larger real moment."], "caution": "Some of these results are doubtful; see the notes after them.", "values": {"magnetic_order": "ferromagnetic", "kind_of_order_is_decided_in_this_method": false, "net_moment_μB_per_formula_unit": 6.0, "magnetisation_T": 0.21, "site_moments_μB": {"Pu": 5.38}, "with_spin_orbit": {"sizes_of_spin_moments_μB": {"Pu": 5.22}, "net_spin_moment_μB_per_formula_unit": 5.86}, "without_it_on_the_same_k_points": {"sizes_of_spin_moments_μB": {"Pu": 5.38}, "net_spin_moment_μB_per_formula_unit": 6.0}, "list_of_orders": [{"order": "parallel spins", "energy_meV_per_magnetic_atom": 0}, {"order": "spins opposed in none of the Pu–Pu pairs at 5.50 Å, all at 7.77 Å and half at 9.27 Å", "energy_meV_per_magnetic_atom": 0.3}, {"order": "spins opposed in none of the Pu–Pu pairs at 5.50 Å, none at 7.77 Å and all at 9.27 Å", "energy_meV_per_magnetic_atom": 0.3}, {"order": "spins opposed in half of the Pu–Pu pairs at 5.50 Å, none at 7.77 Å and 1/4 at 9.27 Å", "energy_meV_per_magnetic_atom": 9.3}, {"order": "spins opposed in all of the Pu–Pu pairs at 5.50 Å, none at 7.77 Å and half at 9.27 Å", "energy_meV_per_magnetic_atom": 17.8}]}, "structure": {"cell": {"a": 5.502, "b": 7.773, "c": 15.904}, "sites": [["Cs", "2a", 0, 0, 0], ["Rb", "4j", 0.5, 0, 0.2939], ["Pu", "2c", 0.5, 0.5, 0], ["Cl", "2d", 0.5, 0, 0.5], ["Cl", "8l", 0, 0.2482, 0.3677]], "relaxed_in": "r²SCAN+U (U = 1 eV on Pu)", "starting_structure": "a calculated one from the Alexandria database"}, "ground_state": {"method": "r²SCAN+U", "program": "dft", "energy_above_hull_meV_per_atom": 34}, "notes_on_the_results": {"notes": ["By their coarse meshes of k-points, the list's energies can be several meV off.", "The lowest calculated mixture of competing phases rests on the fitted energy of Pu, with which that metal's compounds can be off by 1 eV for each of its atoms. Alloys and other metal-rich compounds of Pu are left out in r²SCAN+U, and one of them might lower the mixture.", "The magnetic order is undecided, since the lowest states are too close to rank with confidence. One of them has opposed spins and no net moment, and the values are for another. The pairs that Cl bridges at over 140° are Pu–Cl–Pu at 5.50 Å (180°).", "This is the lowest state found from six collinear starts. The list's distances and energies, per Pu, are from rougher runs with fewer k-points, on the structure relaxed from parallel spins. With the full k-points, and relaxed only where that promised a gain, the best other state lies 0.2 meV per Pu higher. The list leaves out further states, from +17.9 up.", "The electrons with a U may settle in several states, and this is the lowest that a search found in this cell."]}}